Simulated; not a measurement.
{"formula": "GaAs", "space_group": "F-43m", "property": "the elastic constants, and the bulk, shear and Young's moduli", "method": {"name": "small strains, starting from the crystal as relaxed in LAK", "program": "VASP 6.6.1", "run_in": "LAK", "as_run": ["VASP strained the relaxed crystal, in LAK."], "in_general": "The cell is strained slightly along each independent direction, its atoms are relaxed, and the elastic constants are read from the stresses, in the ground state's own method and magnetic order. The moduli are Hill's means for a dense polycrystal at 0 K. They say how a perfect crystal gives at first, and nothing of when it yields or breaks. Our DFT code, VASP or ABINIT gives the forces and stresses, and our own scripts fit the constants to them. Outside our DFT code they also relax the atoms, and they correct VASP's stress for its cutoff."}, "notes": ["VASP strained the relaxed crystal, in LAK."], "structure": {"cell": {"a": 5.758}, "sites": [["Ga", "4a", 0, 0, 0], ["As", "4c", 0.25, 0.25, 0.25]], "relaxed_in": "LAK", "starting_structure": "a measured one from the Crystallography Open Database"}, "values": {"bulk_modulus_in_GPa": 65, "shear_modulus_in_GPa": 50, "Young's_modulus_in_GPa": 120}, "notes_on_the_results": {"notes": ["Elastic constants in GPa (atoms relaxed under strains of about 1%): C₁₁ = 114, C₁₂ = 41.0, C₄₄ = 62.7.", "A polycrystal, by Hill's mean: bulk modulus 65.4 GPa, shear modulus 50.5 GPa, Young's modulus 120 GPa, Poisson's ratio 0.19."]}, "run_times": {"this_calculation": ["The learned potential PET-OMat, finite-difference Hessian to precondition DFT's relaxation, 2 runs (2 atoms): 9 s each on 4 vCPUs (AMD EPYC).", "VASP, LAK relaxation in a fixed cell for the elastic constants, 2 runs (2 atoms, 7×7×7 k-mesh, 3 steps): 70 to 78 s each on 4 vCPUs (Intel Xeon).", "Together these used 11 vCPU-minutes."]}}